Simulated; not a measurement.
{"formula": "SiI4", "space_group": "Pa-3", "property": "relaxed structure and ground state", "method": {"name": "revPBE", "program": "dft", "in_general": "The crystal is relaxed with density functional theory in a plane-wave PAW code, using revPBE, a GGA functional, with spin. DFT starts from a learned potential's guess (PET-MAD or PET-OMat) where that lies near the starting structure, and from the starting structure too where the guess goes far. A few collinear magnetic orders are tried wherever a moment survives, and the relaxation keeps the starting symmetry unless such an order lowers it. All this is at 0 K, for perfectly ordered crystals, without zero-point energy, spin–orbit coupling, a Hubbard U or long-range dispersion forces.", "caveats": ["Spin–orbit coupling, which is left out, may narrow this gap. In our tests on 207 iodides, pooled over methods from PBE and r²SCAN to hybrids and G₀W₀, it took 0.2 eV off the gap in the median, and up to 0.5."]}, "caution": "Some of these results are doubtful; see the notes after them.", "structure": {"cell": {"a": 15.654}, "sites": [["Si", "8c", 0.1354, 0.1354, 0.1354], ["I", "8c", 0.2263, 0.2263, 0.2263], ["I", "24d", 0.0371, 0.2259, 0.0518]], "relaxed_in": "revPBE", "starting_structure": "a measured one from the Crystallography Open Database", "before_relaxation": {"space_group": "Pa-3", "cell": {"a": 11.98}, "sites": [["Si", "8c", 0.1307, 0.1307, 0.1307], ["I", "8c", 0.2471, 0.2471, 0.2471], ["I", "24d", 0.0081, 0.248, 0.02]]}}, "values": {"volume_Å3_per_atom": 95.9, "density_g_per_cm3": 1.86, "formation_energy_eV_per_atom": -0.444, "band_gap_eV": 2.94, "least_direct_gap_eV": 2.94, "magnetic_order": "none"}, "measured": ["Measured at an unlisted temperature: a = 11.980 Å (Monatshefte für Chemie 131, 813, 2000; COD 1525681). The relaxed volume is 123.1% larger. In the measured cell, the relaxed fractional coordinates put the farthest atom 0.58 Å from its measured place."], "notes_on_the_results": {"notes": ["Relaxed SiI₄: space group Pa-3, 40 atoms in the primitive cell, 95.90 Å³ per atom, 1.86 g/cm³", "Neighbours: Si has 4 I at 2.47 Å [SiI₄ tetrahedron]. I1 has 1 Si at 2.47 Å. I2 has 1 Si at 2.47 Å.", "The strongest bonds, judged by their lengths, form separate SiI₄ groups, and the shortest contact between those is I–I at 5.94 Å.", "DFT ends in this structure from a learned potential's guess, which lay near the starting structure.", "Formation energy: −0.444 eV per atom, from Si (space group Fd-3m) and solid I₂ (space group Cmce).", "Magnetism: no moments survive from a start with parallel spins.", "Band gap (revPBE): 2.94 eV, direct, at Γ. Spin–orbit coupling, which is left out, may narrow this gap. In our tests on 207 iodides, pooled over methods from PBE and r²SCAN to hybrids and G₀W₀, it took 0.2 eV off the gap in the median, and up to 0.5."], "on_the_method": {"caveats": ["Its layers, chains or molecules are all but unbound in this functional, so its volume probably depends on where the relaxation stopped."]}}, "run_times": {"this_calculation": ["revPBE single point (40 atoms, 2×2×2 k-mesh, spin-polarised): 86 s on 4 vCPUs (AMD EPYC).", "revPBE relaxation, 3 runs (40 atoms): from 12 s (4 k-points, 2 steps) to 2.4 min (2×2×2 k-mesh, 23 steps) on 16 vCPUs (AMD EPYC), summing to 2.9 min.", "revPBE single point with band energies, 2 runs (40 atoms, 4 k-points): 13 s (bands at 3 k-points) and 48 s (bands at 24 k-points) on 16 vCPUs (AMD EPYC).", "Together these used 68 vCPU-minutes."]}}